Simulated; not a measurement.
{"formula": "Rb3AsS4", "space_group": "I-43m", "property": "band gap", "method": {"name": "HSE06, without phonons or spin–orbit coupling, but for the values that name the coupling", "program": "dft", "known_error": "In our tests on 150 semiconductors to which it gave 1 to 4 eV, HSE06 missed the measured gap by 0.3 eV on average, and was up to about 1 eV too narrow in ionic ones."}, "caution": "The crystal's structure or ground state is in some doubt; see the notes after the results.", "structure": {"cell": {"a": 7.886}, "sites": [["Rb", "6b", 0, 0.5, 0.5], ["As", "2a", 0, 0, 0], ["S", "8c", 0.1604, 0.1604, 0.1604]], "relaxed_in": "r²SCAN+rVV10", "starting_structure": "a calculated one, made by putting other elements into a structure from the Materials Project or the Crystallography Open Database and relaxing it with the learned potential PET-OMat"}, "values": {"band_gap_eV": 3.34, "gap_type": "direct", "valence_top_at": "H", "conduction_bottom_at": "H", "least_direct_gap_eV": 3.34, "band_gap_with_spin_orbit_eV": 3.32}, "ground_state": {"method": "r²SCAN+rVV10", "program": "dft", "energy_above_hull_meV_per_atom": 51, "band_gap_eV": 2.5, "magnetic_order": "none"}, "notes_on_the_results": {"notes": ["The gap with spin–orbit coupling is HSE06's, less the 0.02 eV that the coupling takes from the gap in r²SCAN on this structure.", "The remaining notes are on the crystal's structure and ground state.", "The crystal lies 51 meV per atom above another structure of this formula, one from Alexandria in space group Pnma."]}, "run_times": {"this_property": ["HSE06 single point (8 atoms, 32 k-points): 17 s on 16 vCPUs (Intel Xeon).", "r²SCAN single point, 2 runs (8 atoms): 3 s (32 k-points) and 9 s (6×6×6 k-mesh) on 4 vCPUs.", "r²SCAN single point with band energies, 2 runs (8 atoms, 32 k-points): 6 s (bands at 2 k-points) and 15 s (bands at 19 k-points) on 4 vCPUs (Intel Xeon).", "r²SCAN+SOC single point with band energies (8 atoms, 32 k-points, with a search for the band edges over many further k-points): 20 s on 16 vCPUs (Intel Xeon).", "Together these used 12 vCPU-minutes.", "Of these, the runs added for a study of the band edges with spin–orbit coupling (methods run: r²SCAN, r²SCAN+SOC) used 7.5 vCPU-minutes.", "A calculation may also rest on runs that weren't added for it."]}}